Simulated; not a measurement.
{"material": "amorphous La₀.₅Sm₀.₅O₁.₀₉N₀.₂₇ on Si", "family": "amorphous insulators on silicon, germanium and other cubic channels", "design": {"channel": "Si", "host": "La", "guest": "Sm", "share": 0.5, "nitrogen": 0.2}, "what": "one cell of amorphous La₀.₅Sm₀.₅O₁.₀₉N₀.₂₇", "formula": "La19Sm19N10O42", "method": "Quenched from the melt with the learned potential PET-MAD, which also gave the vibrations, and relaxed with its cell in r²SCAN (our DFT code). The gap with vibrations is from one snapshot, so its difference from the gap at rest is noisy. A gap is at Γ. It passes over one filled level for every 20 anions, and up to as many empty ones that are spread over fewer than ten atoms. The optical permittivity is from r²SCAN in VASP.", "check_against_measurements": {"summary": "This method failed its check, against internal photoemission from one group on 12 channels and photoemission from seven groups on silicon. Between channels, a change in the insulator's conduction edge over the channel's valence edge was 0.68 eV off (root mean square), where 0.5 was allowed and predicting no change gives 0.70. A change of insulator was 0.69 eV off for electrons, against 0.64, and 0.87 for holes, against 0.92. Without silica, both were about twice as far off as predicting no change. Against internal photoemission, the conduction edges of insulators other than silica lay 0.5 eV too low on silicon, on average, and 0.5 eV too high on germanium. Barriers for holes were 0.7 eV too high on average, and Al₂O₃'s and HfO₂'s on silicon 0.9 to 2.3 eV too high. Nine of the alloy channels weren't compared, SiGe among them. The channel's gap, which the barrier for electrons subtracts, is unchecked, as are the density, the permittivity and the bonds.", "properties": {}}, "known_limit": "Where our DFT code holds a lanthanide's 4f shell in the core, it uses pslibrary's PAW files with an added f projector. That projector was set by agreement with VASP, so a repeat in VASP isn't wholly independent.", "caveats": ["The learned potential treated Sm as Y. DFT has Sm with its 4f shell in the core, so the edges leave out any 4f levels.", "By our own rule, a cell is partly crystallised if its cations' strongest Bragg peak is over half a perfect crystal's. Glassy ones have 0.15 to 0.4 of it, and some lie between.", "The hybrid's gaps of these glasses can miss those of real films by about 2 eV either way. Silica's is 9.9 eV against a measured 8.9 (Afanas'ev and Stesmans, 2000)."], "quench_ps": 13.8, "partly_crystallised": false, "density_g_cm3": 6.506, "optical_permittivity_zz": 4.839, "gap_ev": {"r2scan": 2.404, "hse06": 3.083, "dielectric_dependent_pbe0": 3.497, "dielectric_dependent_pbe0_with_vibrations": 3.27}, "cations": {"La": {"anions_around": 6.105, "median_bond_angstrom": 2.474}, "Sm": {"anions_around": 5.579, "median_bond_angstrom": 2.341}}, "largest_force_left_ev_angstrom": 0.459, "structure_from_learned_potential": {"lattice_angstrom": [[11.707, 0.0, 0.0], [0.0, 11.707, 0.0], [0.0, 0.0, 11.707]], "sites_fractional": [["La", 0.891, 0.7007, 0.5924], ["Sm", 0.4343, 0.763, 0.112], ["Sm", 0.8851, 0.7417, 0.1948], ["La", 0.6592, 0.1903, 0.6512], ["O", 0.0581, 0.6625, 0.2046], ["La", 0.6862, 0.9907, 0.1346], ["Sm", 0.3278, 0.4494, 0.9615], ["Sm", 0.2467, 0.9812, 0.9341], ["O", 0.6203, 0.1776, 0.9211], ["La", 0.6183, 0.5272, 0.6559], ["N", 0.3718, 0.229, 0.217], ["O", 0.5198, 0.8983, 0.2137], ["La", 0.3815, 0.6747, 0.5079], ["Sm", 0.1818, 0.1666, 0.4272], ["N", 0.7312, 0.5332, 0.8354], ["N", 0.4857, 0.1896, 0.5663], ["O", 0.8739, 0.4158, 0.3426], ["Sm", 0.4977, 0.2085, 0.0769], ["N", 0.8752, 0.1043, 0.131], ["Sm", 0.1693, 0.7879, 0.3167], ["La", 0.402, 0.0048, 0.572], ["N", 0.7059, 0.654, 0.5094], ["La", 0.557, 0.9781, 0.8842], ["O", 0.3289, 0.6306, 0.0119], ["O", 0.1462, 0.1355, 0.9953], ["Sm", 0.6208, 0.7705, 0.3329], ["Sm", 0.0446, 0.014, 0.1259], ["N", 0.8445, 0.8823, 0.5219], ["La", 0.3886, 0.341, 0.6607], ["Sm", 0.8986, 0.4622, 0.8833], ["O", 0.2609, 0.6543, 0.6809], ["La", 0.403, 0.48, 0.2406], ["O", 0.4861, 0.6581, 0.2589], ["La", 0.137, 0.695, 0.011], ["O", 0.438, 0.4852, 0.5436], ["O", 0.0142, 0.8373, 0.7079], ["Sm", 0.4098, 0.6859, 0.8319], ["Sm", 0.1937, 0.8323, 0.6881], ["O", 0.9769, 0.3493, 0.7498], ["Sm", 0.7115, 0.704, 0.9139], ["O", 0.9544, 0.0624, 0.8053], ["O", 0.2677, 0.8469, 0.1673], ["O", 0.2489, 0.6136, 0.3573], ["O", 0.7457, 0.6409, 0.2535], ["O", 0.4844, 0.3932, 0.0465], ["O", 0.0153, 0.5312, 0.5414], ["N", 0.5385, 0.7836, 0.9488], ["O", 0.1745, 0.0745, 0.2413], ["O", 0.2301, 0.4356, 0.1262], ["O", 0.5729, 0.4086, 0.3111], ["Sm", 0.6214, 0.3936, 0.9114], ["La", 0.5148, 0.2259, 0.3659], ["O", 0.58, 0.3383, 0.7392], ["Sm", 0.9175, 0.8781, 0.8736], ["O", 0.0076, 0.8833, 0.2647], ["O", 0.0594, 0.5734, 0.8694], ["O", 0.7524, 0.9632, 0.9357], ["Sm", 0.1901, 0.2555, 0.1618], ["O", 0.5104, 0.8495, 0.4738], ["O", 0.8719, 0.7432, 0.0091], ["N", 0.1017, 0.3035, 0.3268], ["La", 0.1349, 0.4999, 0.7005], ["O", 0.2479, 0.0191, 0.7482], ["O", 0.1937, 0.2662, 0.6001], ["O", 0.8355, 0.1467, 0.5474], ["O", 0.0535, 0.0511, 0.4882], ["O", 0.0754, 0.8918, 0.9847], ["O", 0.2385, 0.3593, 0.8225], ["O", 0.5712, 0.0028, 0.6942], ["O", 0.2428, 0.8323, 0.5021], ["La", 0.1243, 0.2021, 0.7802], ["La", 0.0793, 0.4947, 0.3308], ["O", 0.7654, 0.8785, 0.2671], ["O", 0.4088, 0.0379, 0.0221], ["N", 0.8043, 0.3468, 0.0009], ["La", 0.8853, 0.0046, 0.3709], ["La", 0.6541, 0.8374, 0.6122], ["La", 0.8005, 0.2887, 0.1926], ["Sm", 0.9448, 0.0056, 0.6252], ["La", 0.9163, 0.3334, 0.5285], ["N", 0.6326, 0.167, 0.2076], ["O", 0.2632, 0.8077, 0.8666], ["O", 0.3552, 0.0712, 0.402], ["O", 0.7886, 0.7815, 0.7643], ["La", 0.8286, 0.1574, 0.9332], ["O", 0.7337, 0.3853, 0.5461], ["O", 0.4511, 0.5028, 0.8285], ["Sm", 0.7156, 0.5065, 0.3812], ["Sm", 0.3549, 0.0183, 0.2259], ["O", 0.5121, 0.7081, 0.6787]]}, "structure_after_r2scan": {"lattice_angstrom": [[11.479, -0.024, -0.359], [-0.024, 11.964, -0.73], [-0.359, -0.73, 11.779]], "sites_fractional": [["La", 0.8808, 0.7024, 0.5494], ["Sm", 0.4475, 0.7386, 0.146], ["Sm", 0.8966, 0.7636, 0.212], ["La", 0.6263, 0.1613, 0.6634], ["O", 0.0699, 0.6717, 0.2195], ["La", 0.6712, 0.9729, 0.1268], ["Sm", 0.2763, 0.4358, 0.9504], ["Sm", 0.2455, 0.0192, 0.9359], ["O", 0.6125, 0.2015, 0.9361], ["La", 0.6532, 0.5279, 0.6557], ["N", 0.3679, 0.2375, 0.2504], ["O", 0.5171, 0.8971, 0.2506], ["La", 0.4044, 0.6655, 0.5227], ["Sm", 0.1653, 0.1853, 0.4232], ["N", 0.7249, 0.5151, 0.8723], ["N", 0.4553, 0.1791, 0.5515], ["O", 0.8966, 0.4179, 0.3244], ["Sm", 0.5178, 0.2291, 0.1166], ["N", 0.8638, 0.0517, 0.0773], ["Sm", 0.1914, 0.8103, 0.3412], ["La", 0.3695, 0.9955, 0.5666], ["N", 0.6775, 0.6633, 0.5184], ["La", 0.5243, 0.9499, 0.8923], ["O", 0.3194, 0.6257, 0.0158], ["O", 0.203, 0.2148, 0.9456], ["Sm", 0.6388, 0.8001, 0.3768], ["Sm", 0.0361, 0.0069, 0.1623], ["N", 0.8019, 0.9164, 0.5308], ["La", 0.3829, 0.3579, 0.6333], ["Sm", 0.9126, 0.4522, 0.8972], ["O", 0.2801, 0.643, 0.6901], ["La", 0.3993, 0.466, 0.2539], ["O", 0.5404, 0.6362, 0.2798], ["La", 0.1363, 0.7082, 0.0349], ["O", 0.4674, 0.4748, 0.5145], ["O", 0.0123, 0.8193, 0.6876], ["Sm", 0.4142, 0.6701, 0.8543], ["Sm", 0.2022, 0.8208, 0.7106], ["O", 0.9629, 0.3665, 0.7205], ["Sm", 0.7178, 0.7044, 0.9117], ["O", 0.9398, 0.0539, 0.7848], ["O", 0.27, 0.8306, 0.1766], ["O", 0.2678, 0.6211, 0.3676], ["O", 0.8309, 0.6698, 0.339], ["O", 0.4397, 0.3888, 0.0547], ["O", 0.991, 0.5364, 0.5419], ["N", 0.5519, 0.7762, 0.9967], ["O", 0.2096, 0.0572, 0.1156], ["O", 0.2036, 0.4398, 0.1703], ["O", 0.5899, 0.3842, 0.2571], ["Sm", 0.5823, 0.3936, 0.9056], ["La", 0.5795, 0.2623, 0.4018], ["O", 0.5812, 0.342, 0.716], ["Sm", 0.9228, 0.8694, 0.8606], ["O", 0.0146, 0.9, 0.3075], ["O", 0.0986, 0.5427, 0.8997], ["O", 0.7238, 0.9205, 0.871], ["Sm", 0.1896, 0.2486, 0.142], ["O", 0.4987, 0.8446, 0.5066], ["O", 0.8987, 0.7495, 0.0126], ["N", 0.0444, 0.1911, 0.263], ["La", 0.1254, 0.5029, 0.6854], ["O", 0.1933, 0.0247, 0.7209], ["O", 0.1761, 0.3621, 0.5188], ["O", 0.7419, 0.1864, 0.5101], ["O", 0.0135, 0.1466, 0.5302], ["O", 0.108, 0.8807, 0.9446], ["O", 0.2242, 0.3533, 0.7641], ["O", 0.5259, 0.0026, 0.7091], ["O", 0.2488, 0.8229, 0.5335], ["La", 0.0965, 0.2107, 0.7697], ["La", 0.0848, 0.515, 0.319], ["O", 0.761, 0.8918, 0.2672], ["O", 0.4399, 0.049, 0.0481], ["N", 0.8975, 0.3095, 0.0038], ["La", 0.8272, 0.0521, 0.3898], ["La", 0.6578, 0.8427, 0.6591], ["La", 0.8585, 0.2605, 0.1863], ["Sm", 0.9806, 0.982, 0.6121], ["La", 0.9087, 0.3424, 0.5151], ["N", 0.6712, 0.1414, 0.2485], ["O", 0.3442, 0.86, 0.8511], ["O", 0.2578, 0.0087, 0.386], ["O", 0.8124, 0.7252, 0.7463], ["La", 0.8101, 0.14, 0.9186], ["O", 0.7249, 0.4151, 0.497], ["O", 0.4214, 0.4776, 0.8337], ["Sm", 0.7083, 0.5252, 0.3536], ["Sm", 0.3684, 0.0241, 0.232], ["O", 0.5544, 0.6965, 0.7364]]}, "run_times": ["r²SCAN and HSE06 on the channel's crystal in our DFT code (8 atoms): 26 s on 16 vCPUs (Intel Xeon).", "melt, quench and vibrations of the glass with PET-MAD, 6 runs (90 atoms): 851 to 1,238 s each on 4 vCPUs (AMD EPYC, Intel Xeon).", "r²SCAN relaxation of the glass in our DFT code, 6 runs (90 atoms): 146 to 1,116 s each on 16 vCPUs (AMD EPYC, Intel Xeon).", "levels of the glass in our DFT code, once with HSE06 and twice with dielectric-dependent PBE0, 6 runs (90 atoms): 323 to 559 s each on 16 vCPUs (AMD EPYC).", "melt and quench of the insulator on the channel with PET-MAD, 10 runs (207 atoms): 811 to 1,069 s each on 16 vCPUs (AMD EPYC, Intel Xeon).", "r²SCAN relaxation of the stack in our DFT code, 10 runs (207 atoms): 183 to 457 s each on 16 vCPUs (AMD EPYC, Intel Xeon)."]}